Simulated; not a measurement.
{"formula": "CaCO3", "space_group": "P321", "property": "spin–orbit splittings at the band edges", "method": {"name": "r²SCAN with spin–orbit coupling", "program": "dft", "known_error": "In our tests on 11 semiconductors with no atom heavier than tellurium, r²SCAN's split-off energies were typically 5% under the measured ones (in Carrier and Wei, arXiv:cond-mat/0403409), while its gaps are usually too narrow, and its spin splittings have had only one test against measurement (Sakano et al., arXiv:1205.3005)."}, "notes": ["The bands, and so the gap, were made self-consistent with spin–orbit coupling, with no atom moved.", "The remaining notes are on the crystal's structure and ground state.", "The gap in r²SCAN is typically 20 to 30% too narrow, by our tests."], "structure": {"cell": {"a": 4.978, "c": 8.618}, "sites": [["Ca", "1a", 0, 0, 0], ["Ca", "2d", "1/3", "2/3", 0.3347], ["C", "1b", 0, 0, 0.5], ["C", "2d", "1/3", "2/3", 0.8296], ["O", "3f", 0.7417, 0, 0.5], ["O", "6g", 0.077, 0.4063, 0.8297]], "relaxed_in": "r²SCAN", "starting_structure": "a calculated one from the Materials Project"}, "values": {"r²SCAN_gap_without_the_coupling_eV": 5.73, "r²SCAN_gap_with_the_coupling_eV": 5.73, "valence_top_at": "M", "conduction_bottom_at": "A", "valence_spin_splitting_meV": 0, "valence_spin_splitting_coefficient_α_eV_Å": "under 0.05", "conduction_spin_splitting_meV": 0, "conduction_spin_splitting_coefficient_α_eV_Å": "under 0.05"}, "ground_state": {"method": "r²SCAN", "program": "dft", "energy_above_hull_meV_per_atom": 8, "magnetic_order": "none"}, "notes_on_the_results": {"notes": ["Without the coupling, the valence edge at M has three levels within 263 meV. With it, the second pair of levels there lies 260 meV lower than the first, and the third 263 meV lower. The closest fit to one threefold level has a split-off energy of 2.2 meV. That doesn't count as a value, since unrelated levels can fit so small an energy by chance.", "Without the coupling, the conduction edge isn't a threefold level that lies clear of the other bands, so it gets no split-off energy.", "Spins at the valence edge: the band's two branches lie within 1 meV of each other. Near M they have no splitting that is linear in k, or one with a coefficient under 0.05 eV Å.", "Spins at the conduction edge: the band's two branches lie within 1 meV of each other. Near A they have no splitting that is linear in k, or one with a coefficient under 0.05 eV Å.", "The remaining notes are on the crystal's structure and ground state.", "The crystal's relaxation began in space group C2 with 15 atoms in the primitive cell, and ended within 0.03 Å of the higher symmetry of space group P321.", "The crystal lies 8 meV per atom above another structure of this formula, a measured one (COD 9000965) in space group R-3c."]}, "run_times": {"this_property": ["r²SCAN+SOC single point with band energies (15 atoms, 48 k-points, with a search for the band edges over many further k-points): 22 s on 16 vCPUs (AMD EPYC)."]}}